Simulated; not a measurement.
{"material": "amorphous SiO₂/largely crystalline HfO₂ with an oxide layer of 75% Sc and 25% C", "family": "dipole layers between amorphous silica and largely crystalline hafnia", "design": {"dopant": "Sc", "codopant": "C", "share": 25}, "added_cations_1e14_per_cm2": {"C": 1.81, "Sc": 5.44}, "method": "Learned potentials made this structure. NEP89 quenched the two films, and PET-MAD relaxed them, and then, with every mass set to 25 u, melted the middle of the stack at 5000 K, held it at 3200 K for 4.5 ps, cooled it to 1400 K in 9 ps and then to 100 K, and relaxed it. r²SCAN at 500 eV (PAW, Γ point, dipole correction) then relaxed it for up to 12 steps, towards 0.12 eV/Å. Atoms tagged 0 stayed where the potentials put them, and those tagged 2 moved as one body. The undoped stacks' and crystalline oxides' values were calculated beforehand in the DFT code, with the same PAW files. A threshold shift is the vacuum step of a blank, which is the same stack with a layer of HfO₂, less this stack's. In trials with C alone, no chain of bonds joined the silica to the hafnia in 12 of 16 cells. The shift of such a cell is that of two separate faces with the oxide between them, and not of a bonded gate stack. About half of the carbon was free CO₂.", "check_against_measurements": "This method missed its check: for six elements, differences between mean shifts were 0.32 V off, where 0.25 was allowed and predicting no change gives 0.44. That supports a large change's direction, and not its size. The other quantities are unchecked. No measured shift was compared for C. Measured with Sc alone, in other stacks: −0.05 V for a whole film of its oxide, with fixed charge taken out (Adachi et al., ECS Transactions 11(4), 157, 2007).", "limits": "There is no silicon channel, gate metal or fixed charge, and the layer was put at the interface by hand. The potentials have no explicit long-range electrostatics. PET-MAD's energies favour large dipoles more than r²SCAN's do, so it probably exaggerates differences between layers. The slab's free faces can set its gap. The melt's height is fixed by an assumed volume for each oxide, which the added thickness mostly repeats.", "note": "This is one small glass. Its step scatters from glass to glass by 0.6 to 1.2 V, depending on the layer, so only the mean of many is a prediction. A state's shares are as the DFT code divides it among the atoms, and another division would give other shares.", "zero_of_the_shifts": "The blank only adds HfO₂ to HfO₂, which should shift nothing, yet its vacuum step lies 0.26 ± 0.05 V from that of the stack with no layer, for an unknown cause. So the zero of these shifts is unsure by about that much, and those from the blank were mostly more negative than the measured ones. This layer's mean shift is negative from the blank and positive from the stack with no layer, so the calculation doesn't show which way it moves a threshold.", "threshold_shift_of_all_cells_V": {"mean": -0.112, "standard_error": 0.085, "cells": 128, "mean_from_the_stack_with_no_layer": 0.152}, "r2SCAN": {"vacuum_step_hafnia_less_silica_eV": -0.717, "slab_gap_eV": 4.105, "highest_filled_state_shares": {"Si": 0.0, "O": 0.95, "Hf": 0.05, "Sc": 0.0, "C": 0.0}, "lowest_empty_state_shares": {"Si": 0.01, "O": 0.23, "Hf": 0.03, "Sc": 0.7, "C": 0.02}, "threshold_shift_V": -1.061, "largest_force_left_eV_per_angstrom": 0.712, "dopants": {"C": {"effective_coordination_number": 2.49, "oxygen_bond_angstrom": 1.222, "share_of_its_oxygens_on_Si": 0.0, "share_of_its_oxygens_on_Hf": 0.0}, "Sc": {"effective_coordination_number": 5.08, "oxygen_bond_angstrom": 2.089, "share_of_its_oxygens_on_Si": 0.27, "share_of_its_oxygens_on_Hf": 0.64}}, "Si_O_Si_bridges": 41, "oxygens_on_one_Si": 14, "O_O_bonds": 0}, "structure_from_the_learned_potentials": {"cell_angstrom": [10.5, 10.5, 29.0], "elements": "Si O O Si O O O O O O O O O O Si O O O O Si O Si O Si O O O Si O O Si O Si Si O O O O O Si O O Si Si Si Si Si O O O O O O Si Si O O O Si Si Si Si O O O O O O Si Si O O O O O Hf O O Hf Hf O O O Hf Hf O Hf O Hf O O Hf O O O O O O O O O O Hf Hf O Hf O Hf Hf Hf O O Hf O O O O O O O O Hf O O O O O O Hf O O Hf O Hf Hf O Hf O Hf Hf Hf O O O O O Sc Sc O O O C Sc Sc O O Sc O O O O C Sc O O", "tags": "011000001100101101111111010100100110011011101011111001101100001100000110122221121212221222111222221221211121111121112211121121211222111122212122111111111111111111111", "positions_angstrom": [[5.218, 5.362, 7.948], [1.458, 5.999, 11.331], [8.262, 3.771, 9.337], [4.324, 3.213, 6.059], [1.137, 1.319, 5.875], [6.629, 0.207, 6.078], [0.399, 10.289, 8.029], [4.559, 6.758, 7.389], [2.78, 4.839, 9.464], [2.47, 2.367, 13.34], [2.836, 3.386, 5.418], [2.194, 7.564, 6.605], [0.65, 8.164, 10.05], [7.838, 1.337, 8.195], [1.85, 3.48, 9.275], [9.553, 6.056, 10.051], [4.456, 1.588, 6.188], [8.968, 9.464, 9.592], [6.374, 6.975, 11.851], [0.592, 5.173, 16.924], [5.612, 5.671, 9.501], [4.614, 9.594, 9.309], [4.172, 1.11, 14.963], [5.469, 1.129, 10.901], [0.028, 6.51, 5.457], [2.813, 6.962, 13.86], [10.154, 7.907, 7.61], [0.159, 6.869, 10.951], [5.563, 3.87, 5.183], [4.366, 4.037, 7.482], [3.221, 2.773, 11.96], [4.326, 9.26, 6.237], [7.028, 4.199, 5.885], [9.525, 4.752, 9.066], [10.068, 7.162, 12.432], [3.38, 8.829, 8.601], [7.637, 2.713, 6.093], [5.608, 8.364, 9.717], [9.473, 4.156, 12.881], [1.472, 2.885, 6.154], [3.943, 6.773, 11.108], [6.654, 0.013, 11.043], [8.304, 10.327, 10.853], [0.607, 7.782, 6.287], [2.926, 5.514, 10.949], [0.201, 0.11, 6.408], [7.621, 8.366, 18.886], [4.234, 0.11, 10.493], [2.068, 4.809, 17.664], [4.986, 6.211, 15.692], [3.514, 3.654, 15.444], [1.792, 2.91, 7.745], [9.182, 0.542, 6.096], [5.472, 6.958, 10.506], [7.776, 2.242, 9.533], [9.522, 5.233, 7.506], [6.207, 2.28, 9.993], [2.378, 2.543, 10.538], [10.381, 8.952, 8.842], [7.81, 1.194, 6.593], [5.103, 0.162, 6.63], [3.623, 8.076, 7.176], [0.31, 3.881, 9.52], [9.17, 8.169, 14.646], [5.194, 0.178, 8.237], [0.514, 9.245, 5.573], [6.644, 5.122, 7.18], [0.252, 3.848, 5.681], [9.777, 5.136, 5.919], [2.998, 2.213, 14.914], [3.488, 4.402, 12.0], [8.309, 4.967, 5.197], [7.072, 1.768, 19.799], [5.394, 8.473, 21.992], [5.395, 5.754, 21.808], [1.897, 7.008, 23.389], [1.896, 5.754, 21.808], [1.835, 1.646, 15.917], [8.793, 0.759, 19.522], [5.392, 1.753, 23.381], [7.33, 9.651, 19.986], [3.642, 0.46, 23.746], [3.559, 1.747, 19.508], [7.143, 9.59, 22.278], [0.144, 4.345, 22.295], [1.891, 3.228, 21.999], [3.599, 8.617, 18.397], [7.141, 2.9, 23.815], [8.891, 1.753, 23.384], [8.894, 3.231, 22.002], [0.152, 9.78, 20.166], [3.957, 4.951, 16.833], [8.558, 1.763, 17.711], [7.143, 8.154, 23.811], [1.887, 0.504, 21.794], [8.898, 5.759, 21.814], [8.891, 0.506, 21.795], [1.896, 8.475, 21.991], [7.165, 4.624, 20.209], [0.142, 2.899, 23.817], [5.392, 0.502, 21.794], [6.491, 7.285, 19.455], [3.644, 4.343, 22.288], [1.904, 0.696, 19.739], [0.163, 4.654, 20.169], [5.452, 5.642, 19.681], [3.645, 8.156, 23.81], [1.893, 5.614, 19.634], [6.994, 5.976, 16.184], [8.691, 9.471, 16.073], [6.939, 4.088, 15.797], [3.614, 4.754, 20.195], [5.395, 7.006, 23.39], [0.485, 8.385, 16.511], [4.05, 6.626, 18.321], [0.799, 5.839, 15.496], [7.141, 0.458, 23.75], [3.647, 5.711, 23.762], [8.938, 9.632, 18.168], [5.398, 4.401, 18.033], [1.814, 9.906, 18.143], [3.645, 9.591, 22.274], [5.332, 9.692, 18.234], [0.271, 1.663, 19.06], [7.145, 5.711, 23.768], [10.186, 0.275, 15.929], [8.895, 8.477, 22.0], [8.996, 7.554, 19.468], [0.225, 8.396, 18.538], [5.394, 3.227, 21.996], [0.152, 5.712, 23.771], [1.891, 1.753, 23.382], [10.221, 3.87, 16.785], [5.33, 0.806, 19.531], [5.236, 0.097, 16.288], [8.66, 9.564, 12.202], [0.146, 9.593, 22.276], [0.139, 0.458, 23.751], [8.897, 7.01, 23.396], [8.903, 5.547, 19.566], [7.144, 4.345, 22.293], [3.608, 9.725, 20.143], [3.642, 2.9, 23.811], [0.149, 8.156, 23.81], [5.6, 1.615, 17.528], [8.702, 1.416, 10.607], [5.147, 6.725, 13.643], [8.209, 7.804, 12.9], [7.022, 6.774, 14.316], [7.525, 7.926, 17.225], [4.669, 2.03, 11.992], [3.072, 8.212, 13.936], [7.068, 3.121, 17.528], [1.677, 10.052, 16.029], [3.596, 9.258, 16.469], [7.999, 5.187, 17.846], [0.528, 7.427, 14.48], [9.044, 2.251, 14.132], [6.973, 10.192, 15.5], [0.086, 6.186, 18.138], [1.894, 7.58, 19.376], [9.257, 3.202, 13.506], [10.432, 1.976, 17.024], [2.056, 9.004, 14.183], [4.271, 8.612, 13.771]]}, "structure_after_r2SCAN": {"cell_angstrom": [10.5, 10.5, 29.0], "elements": "Si O O Si O O O O O O O O O O Si O O O O Si O Si O Si O O O Si O O Si O Si Si O O O O O Si O O Si Si Si Si Si O O O O O O Si Si O O O Si Si Si Si O O O O O O Si Si O O O O O Hf O O Hf Hf O O O Hf Hf O Hf O Hf O O Hf O O O O O O O O O O Hf Hf O Hf O Hf Hf Hf O O Hf O O O O O O O O Hf O O O O O O Hf O O Hf O Hf Hf O Hf O Hf Hf Hf O O O O O Sc Sc O O O C Sc Sc O O Sc O O O O C Sc O O", "tags": "011000001100101101111111010100100110011011101011111001101100001100000110122221121212221222111222221221211121111121112211121121211222111122212122111111111111111111111", "positions_angstrom": [[5.218, 5.362, 7.948], [1.505, 5.987, 11.26], [8.296, 3.752, 9.355], [4.324, 3.213, 6.059], [1.137, 1.319, 5.875], [6.629, 0.207, 6.078], [0.399, 10.289, 8.029], [4.559, 6.758, 7.389], [2.788, 4.948, 9.338], [2.315, 2.611, 13.105], [2.836, 3.386, 5.418], [2.194, 7.564, 6.605], [0.693, 8.168, 10.016], [7.838, 1.337, 8.195], [1.886, 3.559, 9.218], [9.572, 6.068, 10.045], [4.456, 1.588, 6.188], [8.977, 9.438, 9.61], [6.423, 7.034, 11.716], [0.512, 5.369, 16.669], [5.638, 5.648, 9.483], [4.622, 9.595, 9.292], [3.661, 1.162, 14.809], [5.476, 1.112, 10.922], [0.028, 6.51, 5.457], [2.64, 7.362, 13.419], [10.154, 7.907, 7.61], [0.208, 6.877, 10.921], [5.563, 3.87, 5.183], [4.366, 4.037, 7.482], [3.271, 2.871, 11.831], [4.326, 9.26, 6.237], [7.028, 4.199, 5.885], [9.538, 4.758, 9.068], [10.138, 7.188, 12.389], [3.38, 8.829, 8.601], [7.637, 2.713, 6.093], [5.672, 8.382, 9.589], [8.719, 4.835, 13.197], [1.472, 2.885, 6.154], [3.98, 6.881, 10.989], [6.662, 0.003, 11.081], [8.309, 10.303, 10.878], [0.607, 7.782, 6.287], [2.984, 5.593, 10.832], [0.201, 0.11, 6.408], [7.304, 8.624, 18.497], [4.255, 0.08, 10.503], [1.779, 4.769, 17.56], [4.605, 6.499, 15.245], [3.381, 3.818, 15.214], [1.792, 2.91, 7.745], [9.182, 0.542, 6.096], [5.529, 6.991, 10.395], [7.792, 2.222, 9.546], [9.522, 5.233, 7.506], [6.225, 2.265, 10.02], [2.494, 2.604, 10.399], [10.381, 8.952, 8.842], [7.81, 1.194, 6.593], [5.103, 0.162, 6.63], [3.623, 8.076, 7.176], [0.347, 3.921, 9.51], [9.12, 8.117, 14.559], [5.194, 0.178, 8.237], [0.514, 9.245, 5.573], [6.644, 5.122, 7.18], [0.252, 3.848, 5.681], [9.777, 5.136, 5.919], [2.717, 2.458, 14.697], [3.634, 4.479, 11.815], [8.309, 4.967, 5.197], [6.778, 2.045, 19.36], [5.102, 8.79, 21.598], [5.103, 6.071, 21.414], [1.605, 7.326, 22.995], [1.604, 6.072, 21.414], [1.455, 2.013, 15.609], [8.527, 1.041, 19.072], [5.1, 2.07, 22.987], [7.076, 9.924, 19.566], [3.35, 0.777, 23.352], [3.275, 2.066, 19.108], [6.851, 9.908, 21.884], [-0.148, 4.663, 21.901], [1.599, 3.545, 21.605], [3.262, 8.902, 18.068], [6.848, 3.217, 23.421], [8.598, 2.07, 22.989], [8.601, 3.548, 21.608], [-0.153, 10.124, 19.758], [3.449, 5.371, 16.378], [8.236, 2.055, 17.259], [6.85, 8.472, 23.417], [1.595, 0.822, 21.4], [8.605, 6.076, 21.42], [8.598, 0.823, 21.4], [1.603, 8.792, 21.597], [6.854, 4.932, 19.8], [-0.151, 3.217, 23.423], [5.1, 0.819, 21.399], [6.111, 7.591, 19.03], [3.351, 4.66, 21.894], [1.592, 1.063, 19.333], [-0.113, 4.951, 19.797], [5.144, 5.91, 19.275], [3.353, 8.474, 23.416], [1.647, 5.942, 19.294], [6.598, 6.137, 15.97], [8.421, 9.644, 15.655], [6.753, 4.316, 15.388], [3.36, 5.027, 19.828], [5.102, 7.324, 22.996], [0.497, 8.629, 16.203], [3.55, 6.874, 18.013], [1.413, 6.111, 15.512], [6.848, 0.776, 23.356], [3.355, 6.029, 23.368], [8.707, 9.921, 17.716], [5.17, 4.968, 17.416], [1.59, 10.245, 17.777], [3.352, 9.908, 21.88], [5.033, 9.957, 17.895], [-0.047, 1.958, 18.566], [6.852, 6.029, 23.374], [9.945, 0.436, 15.538], [8.602, 8.795, 21.606], [8.691, 7.816, 19.038], [-0.038, 8.712, 18.166], [5.102, 3.544, 21.602], [-0.14, 6.029, 23.377], [1.598, 2.07, 22.988], [10.042, 4.251, 16.126], [5.016, 1.094, 19.16], [4.992, 0.243, 15.963], [8.659, 9.528, 12.22], [-0.147, 9.91, 21.882], [-0.153, 0.775, 23.357], [8.604, 7.327, 23.002], [8.642, 5.816, 19.19], [6.851, 4.662, 21.899], [3.324, 10.066, 19.774], [3.349, 3.218, 23.417], [-0.144, 8.473, 23.416], [5.292, 1.849, 17.116], [8.716, 1.385, 10.607], [4.97, 7.126, 13.371], [8.202, 7.702, 12.817], [6.761, 7.152, 14.206], [7.206, 8.228, 16.86], [4.654, 2.024, 11.995], [2.876, 8.619, 13.524], [6.713, 3.342, 17.134], [1.526, 10.403, 15.661], [3.365, 9.38, 16.127], [7.798, 5.411, 17.475], [0.583, 7.614, 14.383], [8.886, 2.712, 14.097], [6.725, 10.437, 15.093], [-0.102, 6.45, 17.755], [1.56, 7.932, 19.099], [8.77, 3.792, 13.69], [10.05, 2.282, 16.476], [1.838, 9.36, 13.809], [4.07, 9.037, 13.381]]}, "run_times": ["melt and quench of 2 cells with the learned potential PET-MAD, 64 runs (165 atoms): 2,082 to 5,912 s each on 4 vCPUs (AMD EPYC, Intel Xeon).", "r²SCAN relaxation, 128 runs (165 atoms): 123 to 1,053 s each on 16 vCPUs (AMD EPYC, Intel Xeon).", "HSE06 single point, 4 runs (165 atoms): 531 to 640 s each on 16 vCPUs (AMD EPYC, Intel Xeon)."]}